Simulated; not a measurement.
{"formula": "Pt2Cu3Ga", "space_group": "C2/c", "property": "Bader charges", "method": {"name": "r²SCAN, with Bader's analysis of the density", "program": "our DFT code", "known_error": "In our tests on over 100 crystals, our DFT code's and VASP's mean charges of an element differed by 0.01 e in the median, and by about 0.3 e at most, in perchlorates, where our DFT code's match a calculation with all the electrons."}, "notes": ["A Bader charge is not an oxidation state: in a salt it's usually smaller, and in an alloy it also counts how the atoms share the space.", "Our own script averages the atoms' charges, and gives any maximum of the density on a bond between two like atoms of a non-metal or metalloid to those atoms.", "Electrons between the atoms, as in an electride, count as an atom's unless the density has a maximum there.", "The values leave out spin–orbit coupling."], "structure": {"cell": {"a": 6.843, "b": 7.101, "c": 6.81, "beta": 105.92}, "sites": [["Pt", "8f", 0.1224, 0.2424, 0.1227], ["Cu", "4e", 0, 0.5769, 0.25], ["Cu", "8f", 0.2382, 0.4156, 0.5096], ["Ga", "4e", 0, 0.9122, 0.25]], "relaxed_in": "r²SCAN", "starting_structure": "a calculated one from the Alexandria database"}, "values": {"mean_charges_e": {"Pt": -0.65, "Cu": 0.2, "Ga": 0.7}, "mean_basin_volumes_Å3": {"Pt": 18.0, "Cu": 10.8, "Ga": 11.2}}, "ground_state": {"method": "r²SCAN", "program": "our DFT code", "energy_above_hull_meV_per_atom": 80, "magnetic_order": "none"}, "run_times": {"this_property": ["Our DFT code, r²SCAN single point with Bader charges (12 atoms, 600 k-points): 28 s on 16 vCPUs (Intel Xeon)."]}}